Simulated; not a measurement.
{"material": "amorphous Ca₀.₅Ti₀.₅O₁.₀₉N₀.₂₇ on 4H-SiC", "family": "amorphous insulators on GaN and silicon carbide", "design": {"channel": "4H-SiC", "host": "Ti", "guest": "Ca", "share": 0.5, "nitrogen": 0.2}, "what": "band alignment of amorphous Ca₀.₅Ti₀.₅O₁.₀₉N₀.₂₇ on 4H-SiC(0001)", "method": "The line-up is the mean of 10 stacks in r²SCAN, and the insulator's edges are the median of 6 vibrating cells in dielectric-dependent PBE0. All were quenched with the learned potential PET-MAD. The channel's edges are HSE06's, with spin–orbit coupling. The code is our DFT code, but for the channel's lattice and spin–orbit shift and the permittivity, which are VASP's. The interfaces are abrupt, with no interlayer. A stack has a gap if r²SCAN gives it over 0.3 eV at its one k-point. The others are averaged in, and the barriers are unsound if they are the majority. The optical permittivity is from r²SCAN in VASP.", "check_against_measurements": {"summary": "Barriers for holes were compared with 18 photoemission values from three groups, mostly of simple oxides on GaN. A change of insulator within one group's values was 0.63 eV off, against 1.03 eV for predicting no change, but among the metal oxides alone it was hardly better than predicting no change. Barriers for electrons failed the same check (1.6 eV off, no better than no change), and oxynitrides, the interface's own dipole and the other properties are unchecked.", "properties": {"barrier for holes": {"bar": "missed, with an error in a change of 0.63 eV, where 0.5 was allowed and predicting no change gives 1.03", "least_change_taken_as_resolved": "0.65 eV"}}, "failed": {"barrier for electrons": "an error in a change of 1.63 eV, against a bar of 0.50 and 1.60 for predicting no change"}}, "known_limit": "Against 12 measured cases on GaN and SiC, ten of this method's conduction edges were within about 0.8 eV, as often high as low. MgO's was about 3 eV too low, and that of an oxide of Al and Ti 1.5 eV too high. So a change in the barrier for electrons between insulators was no better than predicting none.", "caveats": ["By our own rule, a cell is partly crystallised if its cations' strongest Bragg peak is over half a perfect crystal's. Glassy ones have 0.15 to 0.4 of it, and some lie between.", "The hybrid's gaps of these glasses can miss those of real films by about 2 eV either way. Silica's is 9.9 eV against a measured 8.9 (Afanas'ev and Stesmans, 2000), and MgO's barriers on GaN are 2.3 eV for holes and 0.1 for electrons, against a measured 1.2 and 2.8 (Supardan and colleagues, 2019)."], "percent_of_stacks_with_a_gap": 100.0, "channel_gap_ev": 3.137, "values": {"electron_barrier_ev": -0.073, "hole_barrier_ev": 1.516, "insulator_gap_ev": 4.579, "density_g_cm3": 3.153, "optical_permittivity": 4.083}, "standard_errors_of_sampling": {"electron_barrier_ev": 0.204, "hole_barrier_ev": 0.201, "insulator_gap_ev": 0.103, "density_g_cm3": 0.054, "optical_permittivity": 0.084}, "partly_crystallised_but_counted_with_the_rest": {"stacks": "0 of 10", "cells_of_the_glass": "0 of 6"}, "definitions": "The barrier for holes is the channel's valence edge less the insulator's, and that for electrons is the insulator's conduction edge less the channel's. By our own rule, the glass's valence edge passes over one filled level for every 20 anions, which in oxides usually puts it 0.2 to 0.7 eV under the highest, and with nitrogen can put it further. Its conduction edge passes over up to as many empty levels that are spread over fewer than ten atoms.", "run_times": ["r²SCAN and HSE06 on the channel's crystal in our DFT code (8 atoms): 8 s on 16 vCPUs (Intel Xeon).", "melt, quench and vibrations of the glass with PET-MAD, 6 runs (109 atoms): 1,620 to 3,304 s each on 4 vCPUs (AMD EPYC).", "r²SCAN relaxation of the glass in our DFT code, 6 runs (109 atoms): 229 to 858 s each on 16 vCPUs (Intel Xeon).", "levels of the glass in our DFT code, once with HSE06 and twice with dielectric-dependent PBE0, 6 runs (109 atoms): 409 to 822 s each on 16 vCPUs (Intel Xeon).", "melt and quench of the insulator on the channel with PET-MAD, 10 runs (283 atoms): 1,119 to 1,711 s each on 16 vCPUs (AMD EPYC).", "r²SCAN relaxation of the stack in our DFT code, 10 runs (379 atoms): 227 to 653 s each on 16 vCPUs (Intel Xeon)."]}